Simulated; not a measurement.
{"formula": "Ni0.5Mg0.5WO4", "space_group": "P2/c", "property": "random alloy", "of": {"alloy": "Ni1-xMgxWO4", "x": 0.5}, "method": {"name": "r²SCAN+U (U = 2.4 eV on Ni and 3 eV on W) on a special quasirandom cell of 96 atoms, at 0 K and without the entropy of mixing; the gap is HSE06's without spin–orbit coupling, from that cell's highest filled level to its lowest empty one", "program": "The DFT code, and icet 4.0 for the arrangement", "known_error": "In our tests on 44 magnetic insulators of 3d metals, HSE06 missed the measured gap, mostly an edge of absorption, by 0.7 eV on average, and was usually too wide."}, "notes": ["The gap is that of one small arrangement, whose outermost levels may lie on a few atoms, so it can differ in a larger cell.", "In our tests two codes' mixing energies differed by up to 1.3 meV per atom, which here would be 0.03 eV in the interaction parameter.", "r²SCAN+U can choose the wrong magnetic order for an end member, or give one to a crystal that really has none.", "The distances are means over each shared site's 6 nearest atoms.", "The formation energy is relative to hcp Mg, Ni's fitted energy, W's fitted energy and O₂'s fitted energy."], "values": {"band_gap_eV": 4.31, "mixing_energy_meV_per_atom": 0.6, "interaction_parameter_eV_per_shared_site": 0.015, "formation_energy_eV_per_atom": -2.271, "net_spin_moment_μB_per_atom": 0.0, "mean_sizes_of_spin_moments_in_atomic_spheres_μB": {"Ni": 1.71}, "density_g_per_cm3": 7.4, "volume_Å3_per_atom": 10.82, "volume_above_vegards_law_percent": 0.0, "mean_nearest_neighbour_distances_Å": {"Ni–O": 2.07, "Mg–O": 2.09}}, "structure": {"cell": {"a": 4.649, "b": 5.675, "c": 4.923, "beta": 90.25}, "sites": [[{"Ni": 0.5, "Mg": 0.5}, "2e", 0, 0.1637, 0.25], ["W", "2f", 0.5, 0.681, 0.25], ["O", "4g", 0.2423, 0.1229, 0.5982], ["O", "4g", 0.2827, 0.392, 0.0662]], "relaxed_in": "r²SCAN+U", "starting_structure": "one between the relaxed NiWO4 and MgWO4, both begun in the structure of NiWO4, which is a measured one from the Crystallography Open Database"}, "ground_state": {"method": "r²SCAN+U", "program": "dft", "energy_above_hull_meV_per_atom": 1}, "notes_on_the_results": {"notes": ["The cell's spins were started in the antiferromagnetic order that was found for NiWO4. No other start was tried, so a lower state may exist, and a real alloy's spins may be disordered. The mixing energy is taken from each end member's own lowest state, which for MgWO4 has no moments.", "The structure is the supercell's average, in NiWO4's symmetry, and the atoms lie up to 0.04 Å from its sites. A learned potential took the relaxation's first steps, and DFT finished it.", "Another structure of this formula, one from the Materials Project in space group P1, lies 51 meV per atom above the crystal."]}, "run_times": {"this_property": ["r²SCAN+U single point, 15 runs: from 8 s (12 atoms, 72 k-points, light settings) to 84 s (24 atoms, 150 k-points, spin-polarised) on 4 vCPUs, summing to 5.2 min.", "r²SCAN+U single point, 6 runs (24 atoms, spin-polarised, light settings): from 7 s (36 k-points) to 10 s (45 k-points) on 16 vCPUs (AMD EPYC), summing to 53 s.", "r²SCAN+U relaxation (12 atoms, 72 k-points, spin-polarised, 7 steps): 41 s on 4 vCPUs (Intel Xeon Platinum 8488C).", "r²SCAN+U single point with band energies, 3 runs (24 atoms, spin-polarised): from 61 s (150 k-points, bands at 26 k-points) to 69 s (24 k-points, bands at 15 k-points) on 4 vCPUs, summing to 3.3 min.", "r²SCAN+U+SOC single point with band energies (24 atoms, 24 k-points, bands at 15 k-points): 99 s on 16 vCPUs (AMD EPYC).", "The learned potential PET-MAD, first guess at the structure, which DFT may not use (12 atoms): 8 s on 4 vCPUs (AMD EPYC).", "r²SCAN+U single point, 2 runs (12 atoms): 19 s (300 k-points) and 22 s (72 k-points, spin-polarised) on 4 vCPUs (Intel Xeon).", "r²SCAN+U single point (96 atoms, 4×4×4 k-mesh, spin-polarised): 10 min on 16 vCPUs (Intel Xeon).", "r²SCAN+U relaxation (12 atoms, 72 k-points, 6 steps): 19 s on 4 vCPUs (Intel Xeon).", "r²SCAN+U relaxation (96 atoms, 12 k-points, spin-polarised, 6 steps): 4.5 min on 16 vCPUs (Intel Xeon).", "r²SCAN+U single point with band energies, 4 runs: from 8 s (12 atoms, 300 k-points, bands at 163 k-points) to 19 min (96 atoms, 4×4×4 k-mesh, bands at 53 k-points, spin-polarised) on 16 vCPUs (Intel Xeon), summing to 44 min.", "r²SCAN+U single point with band energies, 2 runs (12 atoms, 300 k-points): 22 s (bands at 30 k-points) and 23 s (bands at 20 k-points) on 4 vCPUs (Intel Xeon).", "The learned potential PET-OMat, relaxations of the shaken end members, with the choice of their supercell (96 atoms): 32 s on 4 vCPUs (AMD EPYC).", "icet and the learned potential PET-OMat, search for a special quasirandom structure, and its relaxation to start DFT from (96 atoms): 31 s on 4 vCPUs (AMD EPYC).", "HSE06 single point with band energies (96 atoms, 8 k-points, bands at 3 k-points, spin-polarised): 9.6 min on 32 vCPUs (Intel Xeon).", "Together these used 22 vCPU-hours.", "Of these, the runs added for a random alloy's supercell (methods run: r²SCAN+U, a learned potential, HSE06) used 22 vCPU-hours.", "A calculation may also rest on runs that weren't added for it.", "Its runs, timed or not, include those on its pure end members."]}}